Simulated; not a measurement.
{"formula": "CaMnSi", "space_group": "P4/nmm", "property": "electric field gradients and quadrupole couplings", "method": {"name": "r²SCAN", "program": "dft", "known_error": "In our tests on 74 crystals, none a known magnet or with a U, 83 quadrupole couplings lay typically 10% from the measured ones, but small ones can be far off, and in four salts with nearly degenerate d orbitals Fe's Mössbauer splittings were mostly 1.6 to 3 times too large."}, "notes": ["The gradients are for atoms at rest. Vzz is the tensor's principal value of largest size. A coupling is the size of eQVzz/h, for the isotope's tabulated quadrupole moment Q (Stone, IAEA, INDC(NDS)-0833, 2021).", "The gradients are those of the magnetic state, whose order, uneven filling of the orbitals or slight distortion can give a site a gradient or an asymmetry that the structure's symmetry forbids. Where it makes a site's atoms differ, the largest is given. An NQR line leaves out the hyperfine field of that order, which would split it.", "The remaining notes are on the crystal's structure and ground state.", "r²SCAN can choose the wrong magnetic order, or give one to a crystal that really has none."], "caution": "The crystal's structure or ground state is in some doubt; see the notes after the results.", "structure": {"origin_choice": 2, "cell": {"a": 4.197, "c": 7.06}, "sites": [["Ca", "2c", 0.25, 0.25, 0.3326], ["Mn", "2a", 0.75, 0.25, 0], ["Si", "2c", 0.25, 0.25, 0.7908]], "relaxed_in": "r²SCAN", "starting_structure": "a measured one from the Crystallography Open Database"}, "values": {"sites": {"Ca": {"Vzz_1e21_V_per_m2": 0.199, "asymmetry": 0.0, "isotope": "43Ca", "quadrupole_coupling_size_MHz": 0.196, "highest_NQR_line_MHz": 0.042}, "Mn": {"Vzz_1e21_V_per_m2": 1.61, "asymmetry": 0.0, "Vzz_axis": "along c", "isotope": "55Mn", "quadrupole_coupling_size_MHz": 12.9, "highest_NQR_line_MHz": 3.86}, "Si": {"Vzz_1e21_V_per_m2": 0.61, "asymmetry": 0.0}}}, "ground_state": {"method": "r²SCAN", "program": "dft", "energy_above_hull_meV_per_atom": 0, "magnetic_order": "antiferromagnetic"}, "notes_on_the_results": {"notes": ["By Löwdin's projections, Mn's d orbitals hold 5.55 electrons, and dxy + dx²−y² − (dxz + dyz)/2 − dz² is +0.03, with z along the axis of Vzz. These counts move charge from anions to cations, so they compare only between sites with like neighbours, and to about 0.03 electron. A positive imbalance makes Vzz more positive, but uneven p orbitals, which aren't counted, often outweigh it.", "The remaining notes are on the crystal's structure and ground state.", "Calculated moments can open a gap as narrow as this crystal's in one that is really a metal, as r²SCAN's do in TaSe₂, though a real gap may also be wider."]}, "run_times": {"this_property": ["r²SCAN single point with electric field gradients (12 atoms, 243 k-points, spin-polarised): 19 s on 4 vCPUs (AMD EPYC).", "r²SCAN single point (12 atoms, 243 k-points, spin-polarised): 26 s on 4 vCPUs (AMD EPYC).", "Together these used 3.0 vCPU-minutes."]}}